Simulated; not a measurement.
{"material": "amorphous Fe₈₀P₂₀", "nominal_atomic_percent": {"Fe": 80.0, "P": 20.0}, "how_its_cells_were_made": "The learned potential PET-OMat-S 1.0 cooled 4 melts of about 100 atoms (starting temperature 1500 to 1600 K) at 16 to 17 K/ps, with its pressure corrected to DFT's, to 45% of their starting temperature, and then to 300 K in a few ps. VASP, in r²SCAN at one k-point, with collinear spin from a ferromagnetic start, then relaxed each glass's atoms and volume at 0 K. So fast a quench leaves more disorder than a real glass has, and the composition may really crystallise or unmix.", "cell": "Number 4 of 4. One cell's values scatter about the glass's.", "atoms_in_the_cell": {"Fe": 80, "P": 20}, "structure": {"method": "A learned potential's quench, relaxed in r²SCAN by VASP.", "cubic_cell_side_angstrom": 10.592, "positions_angstrom": {"Fe": [[9.41, 8.34, 4.12], [8.68, 4.44, 4.75], [0.56, 8.48, 0.45], [5.8, 8.75, 5.71], [7.5, 9.81, 7.92], [3.38, 3.15, 1.3], [5.49, 7.41, 3.26], [2.02, 5.69, 4.11], [2.18, 9.66, 1.93], [2.42, 3.03, 3.72], [1.46, 8.42, 8.31], [0.04, 2.09, 5.22], [8.22, 6.71, 2.83], [4.82, 5.48, 8.65], [8.81, 9.11, 1.59], [0.16, 10.09, 5.27], [9.06, 6.87, 0.28], [1.68, 1.72, 9.81], [0.97, 4.27, 5.8], [10.15, 0.56, 0.87], [10.28, 7.99, 6.58], [9.63, 4.88, 1.94], [7.95, 6.98, 5.66], [4.92, 6.64, 0.81], [2.51, 4.2, 7.94], [3.23, 10.21, 8.74], [4.19, 3.17, 9.67], [6.3, 3.64, 5.12], [6.22, 7.51, 7.86], [9.03, 0.22, 3.81], [7.18, 5.14, 7.41], [3.91, 0.33, 0.31], [8.61, 7.03, 8.19], [5.47, 6.03, 6.01], [6.45, 1.04, 6.27], [6.65, 1.51, 3.51], [3.84, 9.22, 3.73], [3.94, 0.26, 6.44], [0.22, 7.2, 2.45], [9.02, 4.62, 9.22], [5.54, 4.34, 0.79], [6.79, 6.21, 9.82], [1.45, 8.16, 4.29], [2.37, 2.38, 6.21], [0.31, 6.34, 8.84], [8.3, 2.71, 0.58], [7.13, 9.18, 3.7], [9.67, 0.84, 9.03], [3.18, 5.38, 0.04], [5.1, 3.23, 7.23], [8.35, 3.1, 7.01], [9.17, 2.48, 2.88], [0.56, 2.9, 1.45], [9.75, 5.37, 6.89], [1.72, 6.49, 6.49], [5.39, 9.0, 9.91], [3.7, 7.22, 5.02], [2.36, 0.43, 4.68], [9.17, 0.74, 6.69], [9.75, 9.02, 9.07], [7.51, 0.01, 10.32], [7.2, 4.03, 2.7], [0.73, 1.12, 3.13], [2.94, 8.19, 10.24], [1.09, 0.49, 7.35], [4.41, 2.21, 4.88], [3.97, 1.04, 2.74], [4.35, 5.16, 3.23], [2.92, 7.13, 2.33], [6.77, 8.03, 1.21], [0.18, 3.02, 7.72], [10.31, 6.21, 4.62], [1.27, 4.17, 10.05], [3.83, 7.95, 7.39], [5.41, 1.06, 8.83], [1.75, 4.91, 1.94], [6.7, 3.53, 9.3], [3.59, 4.57, 5.7], [5.92, 10.19, 1.89], [5.88, 1.9, 0.8]], "P": [[2.69, 6.44, 8.61], [0.63, 6.14, 0.5], [8.19, 2.13, 4.95], [5.14, 3.02, 2.8], [8.29, 9.36, 5.8], [1.08, 10.18, 9.69], [7.56, 1.51, 8.4], [5.27, 9.64, 7.76], [0.28, 3.98, 3.62], [0.14, 9.54, 2.78], [10.18, 2.75, 9.99], [5.32, 0.07, 4.44], [3.24, 1.8, 8.17], [7.67, 8.36, 9.77], [2.18, 9.1, 6.22], [7.76, 4.92, 0.7], [7.9, 0.76, 1.84], [6.69, 5.7, 4.16], [2.12, 1.31, 1.39], [4.31, 8.76, 1.44]]}}, "density": {"method": "The volume that VASP's r²SCAN gave after the learned potential's quench.", "known_error": "Against 31 measured amorphous metals it was 3% high on average, and its root-mean-square error in a change was 9%.", "g_per_cm3": 7.11}}